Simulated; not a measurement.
{"formula": "K3Na2SnP3", "space_group": "Cmce", "property": "point defect", "of": {"defect": "Tm on Na's site", "site": ["Na", "8d", 0.2446, 0, 0]}, "method": {"name": "DD-RSH-CAM supercell at one k-point, with the atoms held where r²SCAN+rVV10 left them after a search in PBEsol, and corrected for its size, with the 4f electrons of Tm held in the core, as many as Tm³⁺ has", "program": "VASP 6.6.1, with our DFT code for the band gap and the permittivities, and pydefect 0.10.1 for the correction", "known_error": "This sort of defect wasn't checked systematically, but donors' levels deeper than 0.1 eV were 0.4 eV from measured ones on average, and anion vacancies' 0.2 eV; any level at which the 4f shell of Tm gains or loses an electron is missing, and so is any charge that needs one."}, "notes": ["Charges from +2 to −2 were calculated, in a supercell of 72 atoms whose images lie 10.5 Å apart. There, at one mean-value k-point, away from Γ, VASP relaxed 18 defect structures with PBEsol, and then, with r²SCAN+rVV10, the best at each charge that the defect held. A relaxation stops, often at its first step in the second functional, once it is predicted to gain under 4 meV more in the first or 8 meV in the second, and that gain is counted. One that runs out of steps may have up to 50 meV left. The size correction (after Kumagai and Oba) uses a static permittivity of 8.6 to 13.2 by axis. Of two sites it is on the one that is lowest at a charge of +2, by 0.28 eV in PBEsol. Its other charges were started only there, and on another site its levels may differ.", "The 4f electrons of Tm are held in the core, so any band edge, level or trapping that they would bring is left out.", "Only the nearest neighbours are listed, so longer bonds may be left out.", "The remaining notes are on the crystal's structure and ground state.", "The gap in r²SCAN+rVV10 is typically 20 to 30% too narrow, by our tests."], "caution": "Some of these results are doubtful; see the notes after them.", "structure": {"cell": {"a": 19.827, "b": 6.617, "c": 14.904}, "sites": [["K", "8f", 0, 0.2359, 0.1802], ["K", "16g", 0.1673, 0.228, 0.8239], ["Na", "8d", 0.0808, 0, 0], ["Na", "8d", 0.2446, 0, 0], ["Sn", "8d", 0.4114, 0, 0], ["P", "8f", 0, 0.2043, 0.407], ["P", "16g", 0.1583, 0.2205, 0.604]], "relaxed_in": "r²SCAN+rVV10", "starting_structure": "a calculated one from the Materials Project"}, "values": {"host_band_gap_eV": 2.26, "stable_charges": [2, 1, 0], "transition_levels": [{"charges": "+2/+1", "above_valence_band_eV": 1.61, "below_conduction_band_eV": 0.65}, {"charges": "+1/0", "above_valence_band_eV": 1.84, "below_conduction_band_eV": 0.42}]}, "ground_state": {"method": "r²SCAN+rVV10", "program": "our DFT code", "energy_above_hull_meV_per_atom": 0, "magnetic_order": "none"}, "notes_on_the_results": {"notes": ["VASP then ran DD-RSH-CAM on five of the defect's structures and on the perfect cell, with the atoms held. Those are the states that were stable in r²SCAN or might become so, and the hybrid hasn't tested any other charge. The valence-band top is the perfect cell's highest level, moved by r²SCAN's step from its k-point to the true top, and the gap of 2.3 eV is DD-RSH-CAM's by our DFT code. These values leave out spin–orbit coupling, which hardly changes the ground state's gap. DD-RSH-CAM's share of exact exchange falls from 100% at short range to 18% at long range, which is the inverse of the crystal's electronic permittivity, and is half way between at 0.4 Å.", "As the Fermi level rises through the gap, the defect's charge goes from +2 to +1, then 0. (+2/+1) lies 1.61 eV above the valence-band top and 0.65 eV below the conduction-band bottom. (+1/0) lies 1.84 eV above the valence-band top and 0.42 eV below the conduction-band bottom. No negative state was found to be stable in the gap (though the crossing (0/−2) lies only 0.19 eV inside the conduction band).", "Counting from the valence-band top, the study from r²SCAN+rVV10's energies, in HSE06's gap of 1.8 eV, has (+2/+1) at 0.86 eV; (+1/0) unsettled at 1.76 eV. That puts (+2/+1) 0.97 eV below HSE06's conduction-band bottom. That study's energy at a charge of +1 isn't plain r²SCAN's, whose self-interaction tends to spread a carrier. The trapped electron's energy is taken from its orbital, as calculated in the same structure without that carrier. Not all of that study's levels are settled.", "At a charge of +2, it has 4 P at 2.69 to 2.76 Å, 1 Sn at 3.33 Å and 3 Na at 3.39 to 3.44 Å, where Na had 4 P at 2.87 to 2.96 Å, 3 Na at 3.25 to 3.32 Å, 1 Sn at 3.31 Å and 2 K at 3.39 Å (of which 2 K are now 3.63 Å away). At a charge of +1, with one unpaired electron and 58% of the atoms' spin on one Sn, two P and one Tm, it has 4 P at 2.68 to 2.77 Å, 1 Sn at 3.33 Å and 3 Na at 3.40 to 3.44 Å, where Na had 4 P at 2.87 to 2.96 Å, 3 Na at 3.25 to 3.32 Å, 1 Sn at 3.31 Å and 2 K at 3.39 Å (of which 2 K are now 3.60 to 3.65 Å away). At a charge of 0, it has 4 P at 2.61 to 2.81 Å, 1 Sn at 3.32 Å, 3 Na at 3.39 to 3.45 Å and 1 K at 3.58 Å, where Na had 4 P at 2.87 to 2.96 Å, 3 Na at 3.25 to 3.32 Å, 1 Sn at 3.31 Å and 2 K at 3.39 Å (of which 1 K is now 3.70 Å away).", "With self-interaction taken out, the study in r²SCAN traps an electron 0.97 eV from the conduction-band bottom, at a charge of +1. Methods can differ by half an eV or more on such a carrier, even on one structure.", "In r²SCAN another spin lay about as low at a charge of 0. The hybrid wasn't run with that spin, so such a charge may be more stable than it seems here.", "The charge +1 is stable by only 0.11 eV, which is within this method's error, so it may not be stable at all."]}, "run_times": {"this_property": ["Our DFT code, r²SCAN DFPT permittivity and Born charges with their ground state (36 atoms, 45 k-points, further k-points of its own for the field's response): 3.0 min on 16 vCPUs (Intel Xeon).", "Our DFT code, RPA@r²SCAN dielectric matrix at one q-point with its ground state (36 atoms, 3 k-points, 4,078 empty bands, 100 eV screening cutoff): 8.9 min on 16 vCPUs (Intel Xeon).", "Our DFT code, DD-RSH-CAM single point (36 atoms, 6 k-points): 2.1 min on 32 vCPUs (Intel Xeon).", "Our DFT code, DD-RSH-CAM's screened stand-in single point with band energies (36 atoms, 6 k-points, bands at 2 k-points): 2.5 min on 32 vCPUs (Intel Xeon).", "Our DFT code, r²SCAN single point (36 atoms, 12 k-points): 25 s on 4 vCPUs (AMD EPYC).", "Our DFT code, r²SCAN single point (36 atoms, 48 k-points): 17 s on 16 vCPUs (AMD EPYC).", "Our DFT code, r²SCAN single point with band energies, 3 runs (36 atoms): from 10 s (24 k-points, bands at 4 k-points) to 27 s (12 k-points, bands at 59 k-points) on 16 vCPUs (AMD EPYC), summing to 57 s.", "Our DFT code, HSE06 single point with band energies (36 atoms, 6 k-points, bands at 2 k-points): 2.8 min on 32 vCPUs (Intel Xeon).", "Our DFT code, r²SCAN DFPT Γ-point phonons, permittivity and Born charges with their ground state (36 atoms, 16 k-points, further k-points of its own for the field's response): 3.0 min on 16 vCPUs (AMD EPYC).", "pydefect, finite-size charge corrections, 27 runs: 2 to 8 s each on 4 vCPUs, summing to 69 s.", "Its runs, timed or not, include those on the perfect crystal, and the semilocal search for the defect's structures."]}}